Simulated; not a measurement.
{"formula": "CsTlI2", "space_group": "P4/mmm", "property": "spin–orbit splittings at the band edges", "method": {"name": "r²SCAN with spin–orbit coupling", "program": "dft", "known_error": "In our tests on 11 semiconductors with no atom heavier than tellurium, r²SCAN's split-off energies were typically 5% under the measured ones (in Carrier and Wei, arXiv:cond-mat/0403409), while its gaps are usually too narrow, and its spin splittings have had only one test against measurement (Sakano et al., arXiv:1205.3005)."}, "notes": ["The bands, and so the gap, were made self-consistent with spin–orbit coupling, with no atom moved.", "The crystal has an inversion, which with time reversal keeps every level twofold, so no band's spins are split.", "The remaining notes are on the crystal's structure and ground state.", "Without spin–orbit coupling, the gap in r²SCAN+rVV10 of a halide of Tl or Pb is typically about 10% too narrow.", "With spin–orbit coupling a gap in r²SCAN+rVV10 is usually too narrow, so it needn't be nearer the real one than the gap without."], "structure": {"cell": {"a": 4.349, "c": 8.749}, "sites": [["Cs", "1a", 0, 0, 0], ["Tl", "1b", 0, 0, 0.5], ["I", "2h", 0.5, 0.5, 0.2673]], "relaxed_in": "r²SCAN+rVV10", "starting_structure": "a calculated one from the Alexandria database"}, "values": {"r²SCAN_gap_without_the_coupling_eV": 3.02, "r²SCAN_gap_with_the_coupling_eV": 2.49, "valence_top_at": "Z", "conduction_bottom_at": "A", "valence_spin_splitting_meV": 0, "valence_spin_splitting_coefficient_α_eV_Å": 0, "conduction_spin_splitting_meV": 0, "conduction_spin_splitting_coefficient_α_eV_Å": 0}, "ground_state": {"method": "r²SCAN+rVV10", "program": "dft", "energy_above_hull_meV_per_atom": 20, "magnetic_order": "none"}, "notes_on_the_results": {"notes": ["Without the coupling, the conduction edge at A has three levels within 516 meV. With it, the second pair of levels there lies 898 meV higher than the first, and the third 1.13 eV higher. The closest fit to one threefold level has a split-off energy of 898 meV. That doesn't count as a value, since levels so far apart may be unrelated, and fit by chance.", "Without the coupling, the valence edge isn't a threefold level that lies clear of the other bands, so it gets no split-off energy."]}, "run_times": {"this_property": ["r²SCAN single point, 2 runs (4 atoms): 3 s (64 k-points) and 4 s (216 k-points) on 4 vCPUs (AMD EPYC).", "r²SCAN single point with band energies, 3 runs (4 atoms, 64 k-points): from 5 s (bands at 21 k-points) to 7 s (bands at 60 k-points) on 4 vCPUs (AMD EPYC), summing to 17 s.", "r²SCAN+SOC single point with band energies (4 atoms, 64 k-points, with a search for the band edges over many further k-points): 7 s on 16 vCPUs (Intel Xeon).", "Together these used 3.5 vCPU-minutes."]}}